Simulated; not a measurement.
{"film": "amorphous In–Ga–Zn oxide (In:Ga:Zn = 2:1:3)", "defect": "one or two trapped holes", "series": "Trapped holes in amorphous In–Ga–Zn oxide (In:Ga:Zn = 2:1:3), from site to site", "method": "Plane-wave PAW DFT in our DFT code, at the one k-point (¼, ¼, ¼) and at the film's own fixed lattice. r²SCAN found the structures, with the middle of a smooth cutoff at 330 eV in the searches and then at 540 eV. HSE06, DD-PBE0 and HISS are single points at those structures, at 510 eV. DD-PBE0 has 1/ε∞ = 0.26 of exact exchange, by the film's calculated ε∞, and HISS is a double range-separated hybrid. An even number of electrons was relaxed without spin, and then tested for a lower magnetic state in r²SCAN, but not in the hybrids. \"HSE06, relaxed\" is no single point, but has each structure converged again in HSE06. At each charge DFT relaxed starting structures about the site. Where a first round of those gave a form of the wanted sort, with an even number of electrons, a learned potential proposed more. The lowest form of that sort was taken, which needn't be the lowest in the cell. Where hops were searched, it then settled, step by step, into any lower minimum that it reaches with its charge kept, either over less than 0.2 eV or, if that minimum is no hop away, by a way no higher than its lowest hop. The film wasn't annealed about it. No atom comes or goes, and charge 0 is the perfect film. At +2 two O are bonded, as a peroxide. The first starts lay within about 3.5 Å of the chosen O, and were followed wherever they relaxed to. At +1 one hole is trapped, within 4.2 Å of the chosen O, and may lie on other atoms. A single hole counts as trapped if two atoms have at least 0.45 of its spin in r²SCAN, by Hirshfeld's moments. r²SCAN tends to spread a hole, and to distort the film too little about it. It may find none where a hybrid would, and the hybrids' single points may bind one too weakly. That, or a missed form, would make the correlation energy U too low. So a hole was also relaxed in HSE06 directly, with the metals pushed back from one O near the defect, and the spin set there. It began from r²SCAN's lowest minimum, or from the form with no hole, and r²SCAN's starts may include its result. In \"HSE06, relaxed\", levels and comparisons between sites take the lower of the two forms, unless that hole went over 4.2 Å away. Where it's over 0.1 eV the lower, those comparisons leave out the other methods' values that involve this charge, as a film's means always do. They leave out those values in every method where HSE06's hole didn't stay at the defect, and r²SCAN's lies over 0.2 eV above one that spread or went elsewhere. A formation energy has the Fermi level at the same method's conduction edge and has Kumagai and Oba's correction for a charge's images. A level (q/q′) is the Fermi level at which those charges' lowest forms tie. Unless they say otherwise, levels are counted from the same method's conduction edge in the perfect cell, with its atoms at rest, so a positive one is in the band. The valence edge is that cell's highest filled level, and a level under it means that the holes would rather be in the band. Two charges' forms may lie at different places, and what is calculated from both then includes the energy of that move. The edges are from a 2×2×2 mesh through Γ. Electrons that spread over more than a quarter of the atoms are the band's, and give no value. Atoms' charges and spins, lengths and harmonic wavenumbers are r²SCAN's, the last with all but the defect's own atoms held. A free energy adds the ideal gases, those atoms' modes and an O₂'s spin states, less the chosen O's three modes for each O of the film that those atoms include or replace, and no other change in the film's vibrations or edges. To see whether the glass itself had relaxed, each of r²SCAN's forms was undone and relaxed, which can miss a gain. A form one hop away wasn't, and may include one. It's the end of a hop that was recorded, and others may end lower. In, Ga and Zn count as bonded to O, F or N within 2.65, 2.35 and 2.5 Å, and to Cl within 0.35 more. Two anions are bonded within 2.1 Å, or 2.3 with Cl. A metal's count of O leaves out an added O₂. Its bond to O is broken or made if it passes that length by 0.15 Å on both sides. Coordinates are in Å from the middle of the defect's anions, or from the O that has most of a lone hole, as are a form's distances to the chosen site and to other forms. The film's change leaves out any atom that is added or taken out, with its bonds.", "film's_making": "The film is modelled by 7 cubic, periodic and stoichiometric cells of 162 atoms, with no surface and no hydrogen of their own. A learned potential cooled each from a melt, at 10 K/ps from 1,900 to 700 K, at no pressure. 3 more of this film's cells were dropped for beginning to crystallise. r²SCAN relaxed the cells to zero pressure, though a cube keeps a shear stress of about 1 GPa, and aged them: it put a vacancy (neutral, and +2) or a proton at each O, or a hydride beside each metal atom, relaxed, undid that and relaxed again, and kept any form that was over 0.04 eV lower with no O–O or metal–metal bond. A wider search can still find lower ones. A sputtered or ALD film isn't made so, and its structure may differ.", "known_errors": "At 30 sites of ten such defects in three compositions, r²SCAN's search was repeated with up to twice the starts and other random shakes. Of their 55 forms, 51 kept their energy within 0.05 eV. The other four differed by 0.3 to 0.5 eV (20 to 35% of r²SCAN's mean gap), two each way, so a search can miss a lower form. In cells four times as large, relaxed again in r²SCAN at the lower cutoff and with no new search, 55 formation energies moved by 0.13 eV, and 39 levels by 0.12 (root mean squares; both about 9% of that gap). Those of charged added O, of two holes and of two trapped electrons moved by up to 0.5. One lone hole spread further there. At the same structures, 16 r²SCAN levels differed in VASP by 0.04 eV, and 47 formation energies by 0.08 (root mean squares; 3 and 6% of that gap). From each method's conduction edge, 27 two-electron levels of added O, and of N, F or Cl in an O's place, lay on average 0.60 eV higher in r²SCAN than in the RPA with G₀W₀'s edge, and 0.42 higher in HSE06 (20 and 14% of G₀W₀'s gap). DD-PBE0's and HISS's differed from the RPA's by 2 and 4% of it (root mean squares).", "lab_check": "No energy or level of this defect in an amorphous film was compared with a measurement, so those and their trends with composition are unchecked. We found no sound measured energy of a peroxide of In, Ga or Zn. In crystals, the enthalpies of making Li₂O₂, SrO₂ and BaO₂ from their metals' oxides and O₂ were compared with measured ones, at 298 K and with r²SCAN's harmonic modes. HSE06's were too high by 0.29 eV for each added O (a root mean square; 49% of their size), which misses our bar of 0.2 eV, DD-PBE0's by 49%, HISS's by 41% and r²SCAN's by 27%. HSE06's changes between metals were off by 17% of the measured changes, within our bar of 50%. In crystalline β-Ga₂O₃ a spin resonance is put down to a hole that traps itself on one O, though that is disputed. r²SCAN's search found none there, which is a miss. HSE06's direct relaxation was added after that, and so doesn't count, but traps one, with its level 0.14 eV (3% of the gap) over the valence edge. HSE06's gap of amorphous InGaZnO₄ is 21% under measured ones, and DD-PBE0's and HISS's are 8 to 9% over.", "cell": {"atoms": "In24 Ga12 Zn36 O90", "side_Å": 12.71, "film's_density_g/cm³": 6.06}, "site": "cell 5, site 140, an O that was chosen for having the largest share of its cell's highest filled level in r²SCAN", "that_O_in_the_perfect_film": {"its_metals_(and_how_many_O_each_has)": "Zn at 1.93 Å (4 O), In at 2.04 Å (5 O), In at 2.07 Å (6 O)", "Bader_charge_e": -1.25, "electron's_potential_energy_over_the_mean_at_O_eV": 0.72, "atoms_within_3.5_Å_of_it_xyz": "O 0.00 0.00 0.00; Zn -1.82 -0.44 -0.46; In 1.41 0.97 -1.11; In 0.32 0.70 1.92; O 1.01 2.52 0.39; O -0.60 -2.66 -0.65; O -1.00 -0.99 2.47; O -2.94 0.99 0.33; O -1.81 -0.73 -2.48; O 0.64 0.97 -3.00; O 2.36 0.40 2.32; O 3.19 -0.42 -0.95; O -1.13 2.26 2.26"}, "cell's_gap_eV": {"r²SCAN": 1.19, "HSE06": 2.26, "DD-PBE0": 3.05, "HISS": 3.2, "HSE06, relaxed": 2.31}, "calculated_static_permittivity_in_the_correction": 14.4, "charges": [{"charge": "+2", "starting_structures": "49, of which 2 shared their charge with a band, or had no bond to hold it", "it_is": "a peroxide ion", "bonds": ["O–O at 1.504 Å"], "its_anions": [{"atom": "O", "its_metals_(and_how_many_O_each_has)": "Ga at 2.11 Å (5 O), In at 2.26 Å (5 O), Zn at 2.49 Å (5 O)", "Bader_charge_e": -0.72}, {"atom": "O", "its_metals_(and_how_many_O_each_has)": "Zn at 2.08 Å (5 O), In at 2.24 Å (5 O)", "Bader_charge_e": -0.71}], "from_the_chosen_site_Å": 1.47, "film's_change": {"furthest_move": "O by 0.72 Å", "move_over_0.5_Å": "2 O"}, "atoms_within_3.5_Å_xyz": "O -0.13 -0.72 -0.18; O 0.13 0.72 0.18; Zn -1.91 1.02 -0.12; Ga -0.56 -0.81 -2.25; In 1.58 2.12 -0.79; In 1.16 -2.48 0.43; O -1.71 0.73 -2.08; In -1.67 -1.28 2.06; O 1.31 -0.93 -2.51; O -2.94 -0.52 0.57; O -0.89 0.49 2.88; In 0.47 2.10 2.42; O 2.70 -1.37 1.18; O 0.05 -2.57 2.21", "its_own_atoms'_wavenumbers_cm⁻¹": [808, 411, 389, 307, 276, 219], "formation_energy_eV": {"r²SCAN": 2.5, "HSE06": 2.94, "DD-PBE0": 3.65, "HISS": 3.93, "HSE06, relaxed": 3.0}, "of_which_the_images'_correction_in_r²SCAN_eV": 0.46}, {"charge": "+1", "starting_structures": "11", "atoms_with_at_least_0.1_of_the_hole's_spin": [{"atom": "O", "its_metals_(and_how_many_O_each_has)": "Ga at 1.98 Å (5 O), In at 2.12 Å (5 O), Zn at 2.46 Å (5 O), In at 2.61 Å (6 O)", "Bader_charge_e": -1.01, "spin": 0.48}, {"atom": "O", "its_metals_(and_how_many_O_each_has)": "Zn at 1.98 Å (5 O), In at 2.10 Å (5 O), In at 2.18 Å (6 O)", "Bader_charge_e": -1.04, "spin": 0.39, "from_the_first_Å": 2.36}], "from_the_chosen_site_Å": 2.57, "film's_change": {"furthest_move": "O by 0.26 Å"}, "atoms_within_3.5_Å_xyz": "O 0.00 0.00 0.00; Ga -0.24 0.17 -1.96; In 1.44 -1.44 0.62; O 0.48 2.23 0.60; Zn -1.44 1.99 0.16; In -1.31 -0.26 2.24; O -1.59 -1.24 -1.88; O -2.65 0.51 0.80; O 1.64 0.11 -2.29; O -1.36 1.74 -1.85; O 0.39 -1.57 2.45; O 0.25 -3.05 -0.23; O 2.99 -0.32 1.40; In -3.02 -1.42 -0.31; O -2.15 -2.18 1.56", "formation_energy_eV": {"r²SCAN": 1.15, "HSE06": 1.6, "DD-PBE0": 1.97, "HISS": 2.21, "HSE06, relaxed": 1.63}, "of_which_the_images'_correction_in_r²SCAN_eV": 0.12, "the_hole_as_it_relaxed_in_HSE06_directly,_with_that_method's_lengths_and_spins": {"atoms_with_at_least_0.1_of_the_hole's_spin": [{"atom": "O", "its_metals_(and_how_many_O_each_has)": "Ga at 2.00 Å (5 O), In at 2.13 Å (5 O), Zn at 2.46 Å (5 O), In at 2.63 Å (6 O)", "spin": 0.57}, {"atom": "O", "its_metals_(and_how_many_O_each_has)": "Zn at 1.99 Å (5 O), In at 2.09 Å (5 O), In at 2.17 Å (6 O)", "spin": 0.35, "from_the_first_Å": 2.32}], "from_the_chosen_site_Å": 2.53, "from_the_other_charges'_forms_Å": {"+2": 1.1}, "film's_change": {"furthest_move": "O by 0.30 Å"}, "formation_energy_eV": {"HSE06, relaxed": 1.63}}}], "between_the_charges'_forms_in_r²SCAN_Å": {"+2 and +1": 1.1}, "levels_from_the_conduction_edge_eV": {"(+2/0)": {"r²SCAN": -1.25, "HSE06": -1.47, "DD-PBE0": -1.82, "HISS": -1.97, "HSE06, relaxed": -1.5}, "(+2/+1)": {"r²SCAN": -1.36, "HSE06": -1.34, "DD-PBE0": -1.68, "HISS": -1.72, "HSE06, relaxed": -1.37}, "(+1/0)": {"r²SCAN": -1.15, "HSE06": -1.6, "DD-PBE0": -1.97, "HISS": -2.21, "HSE06, relaxed": -1.63}}, "those_levels_over_the_valence_edge_eV": {"(+2/0)": {"r²SCAN": -0.06, "HSE06": 0.79, "DD-PBE0": 1.22, "HISS": 1.23, "HSE06, relaxed": 0.81}, "(+2/+1)": {"r²SCAN": -0.16, "HSE06": 0.92, "DD-PBE0": 1.37, "HISS": 1.48, "HSE06, relaxed": 0.94}, "(+1/0)": {"r²SCAN": 0.04, "HSE06": 0.65, "DD-PBE0": 1.08, "HISS": 0.98, "HSE06, relaxed": 0.69}}, "correlation_energy_U,_the_second_electron's_level_less_the_first's_eV": {"r²SCAN": 0.21, "HSE06": -0.26, "DD-PBE0": -0.29, "HISS": -0.49, "HSE06, relaxed": -0.25}, "notes": ["In r²SCAN the level (+2/0) is under the valence edge, so that charge's holes would rather be in the band.", "In r²SCAN the level (+2/+1) is under the valence edge, so that charge's holes would rather be in the band."], "note_on_the_runs": "A run of rough relaxations has up to four, with the time of all and the steps of the longest.", "run_times": ["rough r²SCAN relaxations of a search, in our DFT code, 26 runs (162 atoms): 149 to 1,220 s each on 4 vCPUs (AMD EPYC, Intel Xeon).", "relaxations with a learned potential, and not DFT (162 atoms): 6 s on one shared H100.", "r²SCAN relaxation and single point, in our DFT code, 3 runs (162 atoms): 189 to 1,463 s each on 8 vCPUs (AMD EPYC, Intel Xeon).", "single points in HSE06, DD-PBE0, HISS, with the search for lower states, in our DFT code, 2 runs (162 atoms): 60 to 123 s each on one H100.", "HSE06 relaxation and single point, in our DFT code, 3 runs (162 atoms): 36 to 73 s each on one H100.", "r²SCAN force constants by finite differences, in our DFT code, 2 runs (162 atoms): 155 to 671 s each on 8 vCPUs (AMD EPYC, Intel Xeon).", "rough r²SCAN relaxations of a search, in our DFT code (162 atoms): 36 s on 8 vCPUs (AMD EPYC).", "single points in HSE06, DD-PBE0, HISS, with the search for lower states, in our DFT code (162 atoms): 1,589 s on 16 vCPUs (Intel Xeon).", "HSE06 relaxation and single point, in our DFT code (162 atoms): 527 s on 16 vCPUs (Intel Xeon).", "single points in r²SCAN, HSE06, DD-PBE0, HISS, with the search for lower states, in our DFT code (162 atoms): 7,338 s on 32 vCPUs (Intel Xeon).", "single points in HSE06, with the search for lower states, in our DFT code (162 atoms): 39 s on one H100."]}